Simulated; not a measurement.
{"formula": "AgCu2PS4", "space_group": "Pmn2_1", "property": "point defect", "of": {"defect": "S vacancy", "site": ["S", "4b", 0.2204, 0.6624, 0.6334]}, "method": {"name": "DD-RSH-CAM supercell at one k-point, with the atoms held where r²SCAN left them after a search in PBEsol, and corrected for its size", "program": "VASP 6.6.1, with our DFT code for the band gap and the permittivities, and pydefect 0.10.1 for the correction", "known_error": "Seven anion vacancies' levels were 0.2 eV from measured ones on average."}, "notes": ["The remaining notes are on the crystal's structure and ground state.", "r²SCAN puts Cu's and Ag's filled d levels too high, so such a compound's gap is typically 0.6 to 1.1 eV too narrow, and can close."], "caution": "Some of these results are doubtful; see the notes after them.", "values": {"host_band_gap_eV": 2.86, "stable_charges": [0], "further_charges_may_be_stable": true, "transition_levels": []}, "structure": {"cell": {"a": 7.634, "b": 6.267, "c": 6.176}, "sites": [["Ag", "2a", 0, 0.1481, 0], ["Cu", "4b", 0.2486, 0.3189, 0.501], ["P", "2a", 0, 0.813, 0.5087], ["S", "2a", 0, 0.1344, 0.5936], ["S", "2a", 0, 0.7789, 0.1741], ["S", "4b", 0.2204, 0.6624, 0.6334]], "relaxed_in": "r²SCAN", "starting_structure": "a calculated one from the Materials Project"}, "ground_state": {"method": "r²SCAN", "program": "our DFT code", "energy_above_hull_meV_per_atom": 0, "magnetic_order": "none"}, "notes_on_the_results": {"notes": ["Charges from +2 to 0 were calculated, in a supercell of 64 atoms whose images lie 11.6 Å apart. There, at one mean-value k-point, away from Γ, VASP relaxed eight defect structures with PBEsol, and then, with r²SCAN, the best at each charge that the defect held. A relaxation stops, often at its first step in the second functional, once it is predicted to gain under 4 meV more in the first or 8 meV in the second, and that gain is counted. One that runs out of steps may have up to 50 meV left. The size correction (after Kumagai and Oba) uses a static permittivity of 9.3 to 9.8 by axis. Of three sites it is on the one that is lowest at a charge of +2, by 0.11 and 0.29 eV in PBEsol. Its other charges were started only there, and on another site its levels may differ.", "VASP then ran DD-RSH-CAM on one of the defect's structures and on the perfect cell, with the atoms held. Those are the states that were stable in r²SCAN or might become so, and the hybrid hasn't tested any other charge. The valence-band top is the perfect cell's highest level, moved by r²SCAN's step from its k-point to the true top, and the gap of 2.9 eV is DD-RSH-CAM's by our DFT code. DD-RSH-CAM's share of exact exchange falls from 100% at short range to 13% at long range, which is the inverse of the crystal's electronic permittivity, and is half way between at 0.4 Å. In our tests DD-RSH-CAM gives Cu₂O its measured gap, but makes those of CuCl, CuBr and CuI 0.5 to 0.8 eV too wide.", "The defect seems to be neutral at every Fermi level, with no level found in the gap. No positive state was found to be stable in the gap. No negative state was found to be stable in the gap.", "Counting from the valence-band top, the study from r²SCAN's energies, in HSE06's gap of 2.4 eV, has no level in the gap.", "At a charge of 0, its nearest P (at first 2.08 Å away) moves about 0.3 Å inwards, and its 2 nearest Cu (at first 2.29 to 2.31 Å away) move about 0.65 Å outwards.", "At a charge of 0, DD-RSH-CAM leaves a force of 0.8 eV/Å, net of any in the perfect cell, on an atom, so that state might gain up to some tenths of an eV by relaxing.", "No run was made at a negative charge, since the search stops where PBEsol shows no level of the defect's own for more electrons, so such a state isn't ruled out.", "The study in r²SCAN has these doubts, which the hybrid hasn't tested. A separate search, for the crystal's doping limits, found this defect lower, with a formation energy at the valence-band top of 3.16 eV at a charge of −1 and 5.00 eV at −2, though perhaps on another site. So a stable charge or a level may be missing or wrong here."]}, "run_times": {"this_property": ["Our DFT code, r²SCAN DFPT permittivity and Born charges with their ground state (16 atoms, 54 k-points, 54-point k-mesh for the density and further k-points of its own for the field's response): 50 s on 16 vCPUs (AMD EPYC).", "Our DFT code, RPA@r²SCAN dielectric matrix at one q-point with its ground state (16 atoms, 2 k-points, 1,233 empty bands, 150 eV screening cutoff): 27 s on 16 vCPUs (AMD EPYC).", "Our DFT code, DD-RSH-CAM single point (16 atoms, 36 k-points): 69 s on 16 vCPUs (AMD EPYC).", "Our DFT code, DD-RSH-CAM's screened stand-in single point with band energies (16 atoms, 36 k-points, bands at 4 k-points): 2.5 min on 16 vCPUs (AMD EPYC).", "Our DFT code, r²SCAN single point (16 atoms, 36 k-points): 14 s on 4 vCPUs (AMD EPYC).", "Our DFT code, HSE06 single point with band energies (16 atoms, 36 k-points, bands at 4 k-points): 96 s on 16 vCPUs (AMD EPYC).", "Our DFT code, r²SCAN single point with band energies (16 atoms, 64 k-points, bands at 4 k-points): 18 s on 4 vCPUs (AMD EPYC).", "Our DFT code, r²SCAN DFPT Γ-point phonons, permittivity and Born charges with their ground state (16 atoms, 54 k-points, 54-point k-mesh for the density and further k-points of its own for the field's response): 81 s on 16 vCPUs (AMD EPYC).", "pydefect, finite-size charge corrections, 5 runs: 2 to 4 s each on 4 vCPUs, summing to 14 s.", "Its runs, timed or not, include those on the perfect crystal, and the semilocal search for the defect's structures."]}}